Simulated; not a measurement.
{"formula": "Li2NpSnBr8", "space_group": "P-1", "property": "magnetic ground state among collinear orders", "method": {"name": "r²SCAN+rVV10", "program": "dft", "known_error": "On compounds of Ce, Yb and the actinides in our tests, it told rightly whether a magnet has a net moment or is an antiferromagnet in 29 of 41, and gave moments to 30 of 43 that have no magnetic order."}, "notes": ["The moments are spins alone, and a site's is that within a sphere whose radius is about 0.4 of its atom's shortest bond.", "A label such as Br2 counts that element's sites, in the structure's order.", "The values with spin–orbit coupling rest on a further run, with no atom moved and the spins started along c. All the others leave it out. A small change in an actinide's spin doesn't show that the coupling matters little.", "A partly filled 5f shell has several states in r²SCAN, and a calculation can end in one that is up to 0.1 eV per atom above the lowest, with another gap and another ranking of the magnetic orders.", "The moments on neptunium are the spins alone, without the orbital moment, which opposes the spin and is usually as large or larger. The real moments on neptunium, and their order, may be quite different, or they may vanish.", "r²SCAN puts the filled 5f levels of neptunium too high and the empty ones too low, so the real gap may be much wider than r²SCAN's, as it was by 1.5 to 2 eV in our tests of three dioxides."], "caution": "Some of these results are doubtful; see the notes after them.", "values": {"magnetic_order": "ferromagnetic", "kind_of_order_is_decided_in_this_method": false, "net_moment_μB_per_formula_unit": 3.0, "magnetisation_T": 0.094, "site_moments_μB": {"Np": 2.98, "Br2": -0.03, "Br3": -0.03}, "with_spin_orbit": {"sizes_of_spin_moments_μB": {"Np": 2.82}, "net_spin_moment_μB_per_formula_unit": 2.88}, "without_it_on_the_same_k_points": {"sizes_of_spin_moments_μB": {"Np": 2.98}, "net_spin_moment_μB_per_formula_unit": 3.0}, "list_of_orders": [{"order": "spins opposed in all of the Np–Np pairs at 6.75 Å, all at 6.84 Å and none at 8.66 Å", "energy_meV_per_magnetic_atom": -0.4}, {"order": "spins opposed in all of the Np–Np pairs at 6.75 Å, none at 6.84 Å and none at 8.66 Å", "energy_meV_per_magnetic_atom": -0.4}, {"order": "spins opposed in all of the Np–Np pairs at 6.75 Å, all at 6.84 Å and all at 8.66 Å", "energy_meV_per_magnetic_atom": -0.2}, {"order": "spins opposed in none of the Np–Np pairs at 6.75 Å, all at 6.84 Å and none at 8.66 Å", "energy_meV_per_magnetic_atom": -0.2}, {"order": "parallel spins", "energy_meV_per_magnetic_atom": 0}]}, "structure": {"cell": {"a": 6.749, "b": 6.845, "c": 8.657, "alpha": 72.19, "beta": 89.88, "gamma": 78.15}, "sites": [["Li", "2i", 0.4596, 0.3467, 0.6753], ["Np", "1a", 0, 0, 0], ["Sn", "1b", 0, 0, 0.5], ["Br", "2i", 0.0953, 0.2649, 0.7013], ["Br", "2i", 0.1226, 0.233, 0.1767], ["Br", "2i", 0.3802, 0.7517, 0.0404], ["Br", "2i", 0.4088, 0.739, 0.57]], "relaxed_in": "r²SCAN+rVV10", "starting_structure": "a calculated one from the Alexandria database"}, "ground_state": {"method": "r²SCAN+rVV10", "program": "dft", "energy_above_hull_meV_per_atom": 62}, "notes_on_the_results": {"notes": ["By their coarse meshes of k-points, the list's energies can be several meV off.", "The lowest orders that were compared lie within 1 meV per magnetic atom of each other, so in this method the crystal would order only below about 10 K, if at all, unless other pairs of spins couple more strongly.", "The magnetic order is undecided, since the lowest states are too close to rank with confidence. One of them has opposed spins and no net moment, and the values are for another.", "No state is clearly lower than this one, of those found from nine collinear starts. The list's distances and energies, per Np, are from rougher runs with fewer k-points, on the structure relaxed from parallel spins. With the full k-points, and relaxed only where that promised a gain, the best other state lies 0.2 meV per Np lower. That is so slight that parallel spins are shown by convention. In the rougher runs, an opposed order at −0.1 meV per Np has a gap in r²SCAN+rVV10 that is 0.10 eV wider than parallel spins'. The list leaves out further states, from −0.2 up."]}}